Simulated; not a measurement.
{"formula": "MnGeF4", "space_group": "Pmn2_1", "property": "Bader charges", "method": {"name": "r²SCAN+U (U = 1.7 eV on Mn), with Bader's analysis of the density", "program": "our DFT code", "known_error": "In our tests on over 100 crystals, our DFT code's and VASP's mean charges of an element differed by 0.01 e in the median, and by about 0.3 e at most, in perchlorates, where our DFT code's match a calculation with all the electrons."}, "notes": ["A Bader charge is not an oxidation state: in a salt it's usually smaller, and in an alloy it also counts how the atoms share the space.", "Our own script averages the atoms' charges, and gives any maximum of the density on a bond between two like atoms of a non-metal or metalloid to those atoms.", "The remaining notes are on the crystal's structure and ground state.", "In our tests on five chlorides and bromides, the gap in r²SCAN with a U was up to 1.5 eV too narrow. We have tested no fluoride, whose gap may be several eV too narrow.", "r²SCAN+U can choose the wrong magnetic order, or give one to a crystal that really has none."], "caution": "The crystal's structure or ground state is in some doubt; see the notes after the results.", "values": {"mean_charges_e": {"Mn": 1.66, "Ge": 1.53, "F": -0.8}, "mean_basin_volumes_Å3": {"Mn": 11.9, "Ge": 17.8, "F": 14.8}}, "structure": {"cell": {"a": 6.591, "b": 3.902, "c": 6.924}, "sites": [["Mn", "2a", 0, 0.0186, 0], ["Ge", "2a", 0, 0.5593, 0.4868], ["F", "2a", 0, 0.5205, 0.1002], ["F", "2a", 0, 0.7882, 0.7256], ["F", "4b", 0.2031, 0.8641, 0.3994]], "relaxed_in": "r²SCAN+U (U = 1.7 eV on Mn)", "starting_structure": "a calculated one from the Alexandria database"}, "ground_state": {"method": "r²SCAN+U", "program": "our DFT code", "energy_above_hull_meV_per_atom": 107, "magnetic_order": "antiferromagnetic"}, "notes_on_the_results": {"notes": ["The remaining notes are on the crystal's structure and ground state.", "The crystal's relaxation moved far from the starting structure."]}, "run_times": {"this_property": ["Our DFT code, r²SCAN+U single point with Bader charges (24 atoms, 5×5×5 k-mesh, spin-polarised): 66 s on 16 vCPUs (AMD EPYC)."]}}